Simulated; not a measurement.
{"series": "Single impacts of O at 5 eV on bare faces of the class: oxide, along the normal, aimed at a point 0.1 Å from the highest atom of the first element in the host's formula", "what_changes": "the material or face, and with it the cell", "about": "These values are gathered from the members' own records, and the series may have further members that aren't given here. A pair of members is compared in the methods that have both. The methods disagree on it if two put it in opposite orders, each by more than any stated margin, and it's otherwise too close to tell if one is within that margin. Signs are counted likewise. A percentage is null where the mean size is within the margin. Agreement between methods doesn't show that they're right.", "quantities": [{"quantity": "the share of its energy that the projectile takes away, in %", "methods_and_checks": ["Each value is from one trajectory of a neutral atom into a slab at rest, by Born–Oppenheimer dynamics in VASP in the functional that is named. It hasn't been checked against measurements. The periodic cells are small, which can change what leaves and the damage. Such cells were tested against much larger ones with Ar, on a learned potential. Where either cell lost an atom off its top, both lost as many in about 70%. The counts of broken bonds differed by 28% of their mean. Bonds are judged by distance."], "members": [{"member": "bare amorphous InGaZnO₄", "note": "In r²SCAN: The O is reflected, and keeps 1.83 eV (36.6% of its energy). Nothing else leaves within 148 fs. No bond is left broken or new.", "r²SCAN": 36.6}, {"member": "bare monoclinic HfO₂(-111)", "note": "In r²SCAN: The O is reflected, and keeps 1.84 eV (36.7% of its energy). Nothing else leaves within 179 fs. No bond is left broken or new. Its own record lists a doubt.", "r²SCAN": 36.7, "PBEsol": 32.7, "RPBE": 31.0}]}, {"quantity": "the projectile's greatest depth beneath the host's highest atom, in Å", "methods_and_checks": ["Each value is from one trajectory of a neutral atom into a slab at rest, by Born–Oppenheimer dynamics in VASP in the functional that is named. It hasn't been checked against measurements."], "members": [{"member": "bare amorphous InGaZnO₄", "r²SCAN": -0.38}, {"member": "bare monoclinic HfO₂(-111)", "note": "Its own record lists a doubt.", "r²SCAN": -0.61, "PBEsol": -0.59, "RPBE": -0.6}]}, {"quantity": "the greatest kinetic energy of any of the slab's atoms, in eV", "methods_and_checks": ["Each value is from one trajectory of a neutral atom into a slab at rest, by Born–Oppenheimer dynamics in VASP in the functional that is named. It hasn't been checked against measurements."], "members": [{"member": "bare amorphous InGaZnO₄", "r²SCAN": 1.78}, {"member": "bare monoclinic HfO₂(-111)", "note": "Its own record lists a doubt.", "r²SCAN": 1.58, "PBEsol": 1.73, "RPBE": 1.49}]}, {"quantity": "the potential energy at the step with the greatest force on the projectile, in eV", "methods_and_checks": ["Single points in VASP on structures from one r²SCAN trajectory for each member, counted from the slab at rest and the projectile far away. All the methods share those structures, and what an impact leaves is partly chance, so their agreement doesn't make a jump between members a trend. No such energy has been checked against a measurement."], "members": [{"member": "bare amorphous InGaZnO₄", "r²SCAN": 4.0, "r²SCAN+rVV10": 3.93, "PBEsol": 3.27, "RPBE": 4.25}, {"member": "bare monoclinic HfO₂(-111)", "note": "Its own record lists a doubt.", "r²SCAN": 3.96, "r²SCAN+rVV10": 3.87, "PBEsol": 3.09, "RPBE": 4.19}], "agreement": {"margin": 0.2, "all methods": {"on_each_member's_sign": {"agree": 2, "disagree": 0}, "on_each_pair's_order": {"agree": 0, "disagree": 0, "too_close_to_tell": 1}}, "r²SCAN+rVV10 against r²SCAN": {"on_each_member's_sign": {"agree": 2, "disagree": 0}, "on_each_pair's_order": {"agree": 0, "disagree": 0, "too_close_to_tell": 1}, "mean_difference": -0.08, "mean_absolute_difference_as_percent_of_the_mean_size": 2.0, "mean_absolute_difference_in_changes_between_members_as_percent_of_their_mean_size": null}, "PBEsol against r²SCAN": {"on_each_member's_sign": {"agree": 2, "disagree": 0}, "on_each_pair's_order": {"agree": 0, "disagree": 0, "too_close_to_tell": 1}, "mean_difference": -0.8, "mean_absolute_difference_as_percent_of_the_mean_size": 20.1, "mean_absolute_difference_in_changes_between_members_as_percent_of_their_mean_size": null}, "RPBE against r²SCAN": {"on_each_member's_sign": {"agree": 2, "disagree": 0}, "on_each_pair's_order": {"agree": 0, "disagree": 0, "too_close_to_tell": 1}, "mean_difference": 0.24, "mean_absolute_difference_as_percent_of_the_mean_size": 6.0, "mean_absolute_difference_in_changes_between_members_as_percent_of_their_mean_size": null}}}]}